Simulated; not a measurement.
{"formula": "La4MgFe", "space_group": "F-43m", "property": "relaxed structure and formation energy", "method": {"name": "r²SCAN", "program": "dft", "known_error": "On magnetic metals in our tests, it missed measured formation enthalpies by 0.08 eV per atom and volumes by 2% on average."}, "notes": ["A learned potential took the relaxation's first steps, and DFT finished it. No distortion of lower symmetry was looked for, except any that an order of spins or orbitals brings, so the crystal may be unstable against one.", "The hull is built from a list of measured and predicted phases of these elements, in the same method. Most of those were relaxed by a learned potential and then loosely by DFT, which in a few left the potential's cell as it was.", "In our tests the cohesive energies of 22 transition metals missed by 0.4 eV per atom on average, and a compound carries its elements' errors in proportion.", "The states at the Fermi level are averaged over about 0.1 eV.", "A label such as La1 counts that element's sites, in the structure's order.", "Our list of phases has no other structure of this formula, so none was compared.", "r²SCAN puts the magnetic metals Cr, Fe and Co too low in energy beside many of their compounds, so one that has been made can seem unstable, most of all where that element is among its competing phases. In our tests, the formation energies of CoSb, Co₂P, Zr₂Co, HfCo₂, FeGe, FeSi and Cr₃Si lay about 0.1 to 0.2 eV per atom above measured ones, but those of Pt's alloys with Cr or Fe (CrPt₃, FePt, FePt₃ and Fe₃Pt) lay about as far below.", "r²SCAN can give a metal moments that are too large, or that the real one lacks, and can choose the wrong order."], "caution": "Some of these results are doubtful; see the notes after them.", "structure": {"cell": {"a": 14.37}, "sites": [["La", "16e", 0.0955, 0.0955, 0.0955], ["La", "24f", 0.3087, 0, 0], ["La", "24g", 0.5613, 0.25, 0.25], ["Mg", "16e", 0.3272, 0.3272, 0.3272], ["Fe", "16e", 0.8857, 0.8857, 0.8857]], "relaxed_in": "r²SCAN", "before_relaxation": {"source": "a guess, made by putting other elements into another crystal's structure, and relaxing or resizing it with learned potentials", "space_group": "F-43m", "cell": {"a": 14.403}, "sites": [["La", "16e", 0.0946, 0.0946, 0.0946], ["La", "24f", 0.3109, 0, 0], ["La", "24g", 0.5604, 0.25, 0.25], ["Mg", "16e", 0.3267, 0.3267, 0.3267], ["Fe", "16e", 0.8842, 0.8842, 0.8842]]}}, "values": {"formation_energy_eV_per_atom": 0.047, "energy_above_hull_meV_per_atom": 89, "cohesive_energy_eV_per_atom": 3.64, "band_gap_eV": 0.0, "states_at_fermi_level_per_eV_per_atom": 1.1, "unenhanced_sommerfeld_coefficient_mJ_per_K2_per_mol_of_atoms": 2.59, "density_g_per_cm3": 5.69, "volume_Å3_per_atom": 30.91, "magnetic_order": "antiferromagnetic", "kind_of_order_is_decided_in_this_method": true, "net_moment_μB_per_formula_unit": 0.0, "dimensions_of_bonding": 3, "is_polar": false, "nearest_neighbours_Å": {"La–Fe": 2.86, "Mg–Mg": 3.14, "La–Mg": 3.52}, "neighbours": {"La1": "3 Fe at 3.04 Å, 9 La (3 at 3.63, 3 at 3.86 and 3 at 3.88 Å) and 3 Mg at 3.68 Å", "La2": "2 Mg at 3.52 Å, 10 La (2 at 3.63, 4 at 3.79 and 4 at 3.89 Å) and 2 Fe at 3.63 Å", "La3": "2 Fe at 2.86 Å (149° apart), 2 Mg at 3.71 Å and 10 La (4 at 3.79, 4 at 3.83 and 2 at 3.86 Å)", "Mg": "3 Mg at 3.14 Å and 9 La (3 at 3.52, 3 at 3.68 and 3 at 3.71 Å) [icosahedron]", "Fe": "9 La (3 at 2.86, 3 at 3.04 and 3 at 3.63 Å)"}, "lowest_mixture_of_other_formulas": [{"formula": "La2Mg", "space_group": "I4/mmm", "share_of_atoms": 0.5, "formation_energy_eV_per_atom": -0.085, "structure_is_by_analogy": true}, {"formula": "La", "share_of_atoms": 0.333}, {"formula": "Fe", "share_of_atoms": 0.167}], "energy_above_that_mixture_meV_per_atom": 89}, "notes_on_the_results": {"notes": ["The formation energy is relative to double hcp La, hcp Mg and ferromagnetic bcc Fe.", "The relaxed crystal is itself among the listed phases, one built by analogy with a form of La₄MgCo.", "In its magnetic order, a distortion strains the crystal by up to 0.2% and shifts atoms by up to 0.03 Å, which is averaged out in the structure that is given."]}, "run_times": {"relaxation_and_ground_state": ["The learned potential PET-OMat, first guess at the structure, which DFT may not use (24 atoms): 8 s on 4 vCPUs (Intel Xeon).", "r²SCAN single point, 2 runs (24 atoms): 27 s (4×4×4 k-mesh, light settings) and 48 s (16 k-points, spin-polarised) on 4 vCPUs (AMD EPYC).", "r²SCAN single point, 13 runs (spin-polarised): from 33 s (24 atoms, 4×4×4 k-mesh, light settings) to 6.6 min (48 atoms, 32 k-points, light settings) on 16 vCPUs, summing to 31 min.", "r²SCAN relaxation, 3 runs (24 atoms, 4×4×4 k-mesh, spin-polarised, 6 steps): 6.5 to 12 min each on 16 vCPUs, summing to 29 min.", "r²SCAN single point with band energies (24 atoms, 5×5×5 k-mesh, bands at 92 k-points, spin-polarised): 5.5 min on 16 vCPUs (AMD EPYC).", "Together these used 18 vCPU-hours."]}}